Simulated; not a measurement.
{"formula": "CaRu2Zn3", "space_group": "P6/mmm", "property": "Bader charges", "method": {"name": "r²SCAN, with Bader's analysis of the density", "program": "our DFT code", "known_error": "In our tests on over 100 crystals, our DFT code's and VASP's mean charges of an element differed by 0.01 e in the median, and by about 0.3 e at most, in perchlorates, where our DFT code's match a calculation with all the electrons."}, "notes": ["A Bader charge is not an oxidation state: in a salt it's usually smaller, and in an alloy it also counts how the atoms share the space.", "Our own script averages the atoms' charges, and gives any maximum of the density on a bond between two like atoms of a non-metal or metalloid to those atoms.", "Electrons between the atoms, as in an electride, count as an atom's unless the density has a maximum there."], "structure": {"cell": {"a": 5.246, "c": 4.165}, "sites": [["Ca", "1a", 0, 0, 0], ["Ru", "2c", "1/3", "2/3", 0], ["Zn", "3g", 0.5, 0, 0.5]], "relaxed_in": "r²SCAN", "starting_structure": "a calculated one from the Alexandria database"}, "values": {"mean_charges_e": {"Ca": 1.38, "Ru": -0.72, "Zn": 0.02}, "mean_basin_volumes_Å3": {"Ca": 13.3, "Ru": 20.1, "Zn": 15.3}}, "ground_state": {"method": "r²SCAN", "program": "our DFT code", "energy_above_hull_meV_per_atom": 69, "magnetic_order": "none"}, "run_times": {"this_property": ["Our DFT code, r²SCAN single point with Bader charges (6 atoms, 1,200 k-points): 18 s on 4 vCPUs (AMD EPYC)."]}}